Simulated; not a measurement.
{"formula": "CeCoSb2", "space_group": "P4/nmm", "property": "optical response and colour of a metal", "method": {"name": "r²SCAN", "program": "dft", "known_error": "In our tests on 21 metals, its reflectance near 633 nm missed the measured one by 4 percentage points in the median, but by 19 to 28 in copper, TiN and AuAl₂, and in an earlier test by 38 in VN."}, "notes": ["The spectrum is that of independent particles, without local fields or spin–orbit coupling. The free electrons' damping isn't calculated, but taken as 0.1 eV. The transitions between bands are smeared by 0.1 eV, and their lifetimes, which would smooth peaks and dips, are left out.", "A reflectance is a flat surface's at normal incidence, and the colour is that of its mirror reflection in daylight. They and ε are means over polarisations. The film is free-standing and has that mean ε, and the sunlight is AM1.5G. The sphere is far smaller than the wavelength, and a value for a range is a mean over photon energy.", "These are the figures of the magnetic order that is given, and can change much with that order. The plasma energy and colour can be far off if the moments are false. Correlation, which makes the electrons of a narrow f band heavier, is left out, so the real plasma energies are probably lower. r²SCAN misplaces the f levels of Ce, so the transitions from or to them are unreliable.", "The lowest plasmon is taken as the first energy at which ε₁ rises through zero with an ε₂ under 2, or under 5 if that zero is sharp. The strongest peak of energy loss can lie far higher. Over 8 eV ε₁ often grazes zero, so the plasmon can be many eV wide, and another zero could have counted. Its energy hasn't been tested against measurement.", "The remaining notes are on the crystal's structure and ground state.", "r²SCAN leaves the 4f electron of trivalent Ce at the Fermi level, which can make an insulator a metal. A partly filled 4f shell has several states in r²SCAN, and a calculation can end in one that is up to 0.1 eV per atom above the lowest. r²SCAN puts the magnetic metals Cr, Fe and Co too low in energy beside many of their compounds, so one that has been made can seem unstable, most of all where that element is among its competing phases.", "r²SCAN can give a metal moments that are too large, or that the real one lacks, and can choose the wrong order."], "caution": "The crystal's structure or ground state is in some doubt; see the notes after the results.", "structure": {"origin_choice": 2, "cell": {"a": 4.391, "c": 9.708}, "sites": [["Ce", "2c", 0.25, 0.25, 0.2362], ["Co", "2a", 0.75, 0.25, 0], ["Sb", "2b", 0.75, 0.25, 0.5], ["Sb", "2c", 0.25, 0.25, 0.8653]], "relaxed_in": "r²SCAN", "starting_structure": "a calculated one from the Materials Project"}, "values": {"unscreened_plasma_energy_of_free_electrons_eV": 3.52, "least_unscreened_plasma_energy_over_polarisations_eV": 1.46, "polarisation_of_plasmon_and_onset": "across c", "lowest_plasmon_eV": 15.6, "interband_onset_eV": null, "reflectance_percent": {"450 nm": 43, "550 nm": 48, "633 nm": 56, "650 nm": 56}, "permittivity_at_633_nm": {"ε1": -4.0, "ε2": 15}, "interband_ε2": {"0.5 eV": 45, "0.75 eV": 44, "1 eV": 35, "1.25 eV": 24, "1.5 eV": 19, "2 eV": 14, "3 eV": 11, "5 eV": 8.0}, "plasmonic_quality_−ε1/ε2_at_633_nm": 0.26, "colour_CIELAB": {"L*": 75, "a*": 3, "b*": 6, "C*": 7}, "sunlight_absorbed_by_an_opaque_piece_percent": 44, "daylight_through_a_10_nm_film_percent": 34, "width_of_hyperbolic_range_eV": 0.0, "absorption_of_a_small_sphere_in_water_um2_per_um3": {"400 to 700 nm": 18, "700 to 1350 nm": 5.4}, "mean_interband_ε2_from_800_to_2500_nm": 33}, "ground_state": {"method": "r²SCAN", "program": "dft", "energy_above_hull_meV_per_atom": 65, "magnetic_order": "ferrimagnetic", "kind_of_order_is_decided_in_this_method": false}, "notes_on_the_results": {"notes": ["The free electrons' plasma energy is 3.52 eV (4.2 across c and 1.5 along c). The plasmon is given for light polarised across c, where the crystal conducts best. That polarisation's ε₁ first rises through zero at 2.91 eV, but with an ε₂ of 11 that is too damped to count as a plasmon. The lowest zero that is sharp, or has little loss, is the plasmon at 15.60 eV.", "For light polarised across c, the ε₂ of the transitions between bands is already over 1 at 0.3 eV, the lowest energy that is looked at, so no onset is given. A clear window, in which it stays under 1 just above the plasmon, is looked for only where the plasmon lies under 5 eV.", "At 633 nm, by axis, ε is −7.7 + 16i across c and 3.4 + 14i along c. Depending on the polarisation, it reflects 61% across c and 44% along c, a contrast of 17 points.", "The absorption of a small sphere of it in water has no strong, clear peak between 0.5 and 5 eV, but rises to 62 μm² per μm³ by 5 eV. The sphere's plasmon needs ε₁ near −3.5 and a small ε₂.", "From 0.3 eV, the lowest energy that is looked at, to 2.91 eV, ε₁ is negative for one polarisation and positive for another, and that is the widest of several such stretches. But to count as hyperbolic it has to be larger in size than ε₂ in both, and no such range is 0.05 eV wide. Within that stretch it comes nearest at 0.59 eV, where ε is −33 + 58i across c and 15 + 26i along c.", "The remaining notes are on the crystal's structure and ground state.", "The magnetic order is undecided, since the lowest states are too close to rank with confidence."]}, "run_times": {"this_property": ["r²SCAN single point with independent-particle optics (8 atoms, 512 k-points, 87 empty bands, spin-polarised): 50 min on 4 vCPUs (AMD EPYC)."]}}